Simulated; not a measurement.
{"formula": "Y3ScZn", "space_group": "Cmcm", "property": "magnetic ground state among collinear orders", "method": {"name": "r²SCAN", "program": "dft", "known_error": "On metals with no moment on V to Ni or in an f shell in our tests, it told rightly whether a magnet has a net moment or is an antiferromagnet in 4 of 7, gave moments to 7 of 18 that have no magnetic order, and made weak magnets' moments several times too large. Its competing phases and elements may have used any of our builds. Put on one zero, their energies agreed within 0.13 meV per atom in nine of ten, but about one magnetic run in fifty ended in another state."}, "notes": ["The moments are spins alone, and a site's is that within a sphere whose radius is about 0.4 of its atom's shortest bond.", "A label such as Y2 counts that element's sites, in the structure's order."], "caution": "Some of these results are doubtful; see the notes after them.", "structure": {"cell": {"a": 3.569, "b": 28.584, "c": 5.325}, "sites": [["Y", "4c", 0, 0.0449, 0.25], ["Y", "4c", 0, 0.6636, 0.25], ["Y", "4c", 0, 0.8729, 0.25], ["Sc", "4c", 0, 0.2665, 0.25], ["Zn", "4c", 0, 0.4587, 0.25]], "relaxed_in": "r²SCAN", "starting_structure": "a calculated one from the Alexandria database"}, "values": {"magnetic_order": "antiferromagnetic", "kind_of_order_is_decided_in_this_method": true, "net_moment_μB_per_formula_unit": 0.0, "site_moments_μB": {"Y2": [0.18, -0.18], "Sc": [0.29, -0.29]}, "list_of_orders": [{"order": "the ground state's order (spins opposed in half of the Sc–Sc pairs at 3.34 Å and half of the Y2–Y2 pairs at 9.68 Å)", "energy_meV_per_magnetic_atom": -4.4}, {"order": "parallel spins (0.5 μB on Sc)", "energy_meV_per_magnetic_atom": 0}, {"order": "spins opposed in none of the Sc–Sc pairs at 3.34 Å and all of the Y2–Y2 pairs at 9.68 Å (0.5 μB on Sc)", "energy_meV_per_magnetic_atom": 1.3}]}, "ground_state": {"method": "r²SCAN", "program": "dft", "energy_above_hull_meV_per_atom": 59}, "notes_on_the_results": {"notes": ["By their coarse meshes of k-points, the list's energies can be several meV off.", "Spins are opposed in half of the Sc–Y2 pairs at 3.33 Å and in half of the Sc–Sc pairs at 3.34 Å. The spins form (001) layers 2.7 Å apart, two up and two down. DFT often gives a metal weak moments that the real one lacks, so this one's may not be real.", "This is the lowest state found from 17 collinear starts. The list's distances and energies, per magnetic atom, are from rougher runs with fewer k-points, on the structure relaxed from parallel spins. With the two compared states relaxed and with the full k-points, this state lies 5.2 meV per magnetic atom below parallel spins. The list leaves out the state without moments, which lies at +14.3. The atoms that count as magnetic here are 1/3 of the Y and all of the Sc.", "In its magnetic order, a distortion shifts atoms by up to 0.02 Å, which is averaged out in the structure that is given."]}}